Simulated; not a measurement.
{"fragment": "SiH2", "formula": "SiH2", "face": "MnP-type RhSi(011)", "about": "Part of a network of reactions for the thermal atomic layer deposition of RhSi on itself. The slab was cut from the crystal at rev-vdW-DF2's lattice (a = 5.570, b = 3.107, c = 6.393 Å), and is 7.0 Å thick, with its lowest 50% of atoms held and Si outermost. In rev-vdW-DF2 it had the lowest surface energy of 38 endings of 9 low-index faces that aren't polar, each in its smallest cell, at chemical potentials midway between those of the film's equilibria with its two neighbouring solids. In rev-vdW-DF2's tests of this slab with Cl, CO and an adatom, a finer k-mesh than the energies' moved an energy of adsorption by up to 0.02 eV (1.2%), and more held layers by 0.05 eV (3.8%), where the percentages are of those energies' mean size. The film is taken to be this form of the crystal, though it may grow in another, or be amorphous.", "method": "Plane-wave PAW DFT. rev-vdW-DF2 made the structures and vibrations, from starts that learned potentials proposed, and r²SCAN+rVV10, optB88-vdW and RPBE are single points on those structures. optB88-vdW is close kin to rev-vdW-DF2, so their agreement shows little, and RPBE has no dispersion, so it binds large fragments too weakly. A star marks what is adsorbed. Each fragment is alone in its cell on a clean face, where a film that grows is crowded and rough. Energies are electronic, with no zero-point energy unless they say so. The slab is Rh48Si48, with its lowest 48 atoms held, in a cell of 1.58 nm² by 22.5 Å, with a dipole correction. Its k-mesh is 2×2 shifted for structures and 2×2 shifted for energies, which are extrapolated from a Gaussian smearing of 0.2 eV. Each energy had a search for lower electronic states. rev-vdW-DF2's also tested for a magnet, and the other methods have spin only where it found one. Free molecules and solids were relaxed in rev-vdW-DF2 too, in cells and meshes of their own, and each method has one cutoff for them and the slab. Atoms count as bonded within 1.22 times the sum of their covalent radii plus 0.1 Å, and hollows of different stacking aren't told apart. Wavenumbers are with the slab held still, so by the reduced mass the stretch of a bond to one of its atoms is too low, by up to about half where that atom is much the lighter.", "search": "The learned potential PET-MAD relaxed 32 starts, which were made by docking it at random sites. It then tried 16 changes to the lowest. Another learned potential relaxed 96 more starts. DFT relaxed 5 of the proposed structures.", "known_errors": ["Against 9 binding energies of H, O and small molecules on Ru, Rh and Ir, derived from measurements, the mean absolute error was 0.33 eV (29% of the mean size) in rev-vdW-DF2, 0.49 (43%) in r²SCAN+rVV10, 0.33 (29%) in optB88-vdW and 0.29 (25%) in RPBE. In rev-vdW-DF2, all of them were too strong. RPBE's error is mostly that of NH₃ and two alkanes, which it binds too weakly or not at all. In rev-vdW-DF2, 7 differences between them of over 0.2 eV (0.61 on average) were 25% off, and 100% had the right sign. So rev-vdW-DF2 missed our pass mark (0.2 eV and 25%, with differences under 50% off and 85% right in sign). Trends between faces are barely tested. No measured case had a halogen, a precursor or a large ligand, or was on Mo or a compound.", "A random 75 early fragments were searched again, about three times as hard and from another seed. In rev-vdW-DF2 that found a state over 0.1 eV lower (3% of a mean formation energy) in 6 of them, by at most 0.8 eV. The larger ones among them had had about 50 to 65 starts on PET-MAD, where later ones have 112."], "first_starts_that_became_something_else_on_PET-MAD": {"SiH* + H*": 3}, "formation_energy_eV": {"reaction": "SiH4(g) → SiH2* + H2(g)", "rev-vdW-DF2": -0.95, "r²SCAN+rVV10": -1.0, "optB88-vdW": -0.86, "RPBE": -0.46, "range": "0.54 eV, 66% of their mean size (0.14 eV without RPBE)", "signs": "agree"}, "in_rev-vdW-DF2": {"bonded": "Si to 2 Rh", "bonds_to_the_slab_Å": {"Si1–Rh(s)": [2.37, 2.37]}, "own_bonds_Å": {"Si1–H2": 1.5, "Si1–H3": 1.5}, "bader_charge_e": 0.47, "bader_charges_e": {"Si1": 1.77, "H2": -0.65, "H3": -0.65}, "work_function_eV": {"clean": 4.84, "with_it": 4.8}, "d_band_centre_of_the_bonded_atoms_when_clean_eV": -2.06, "largest_move_of_a_slab_atom_Å": 0.14, "wavenumbers_cm-1": "65 210 329 456 485 566 924 2073 2101", "poses_and_their_eV_above_it_on_the_structures_mesh": [["Si to 2 Rh", 0.0], ["Si to 2 Rh and 1 Si; H to 1 Rh", 0.17], ["Si to 2 Rh and 2 Si", 0.41]], "structure_Å": "Si1 0.00 0.00 1.34; H2 -0.44 -1.15 2.21; H3 0.57 1.04 2.26; Rh(s) 1.19 -0.43 -0.66; Rh(s) -1.42 0.57 -0.47"}, "run_times": ["a search for a fragment's poses with the learned potential PET-MAD (99 atoms): 175 s on 16 vCPUs (AMD EPYC).", "relaxations with a learned potential, and not DFT (99 atoms): 12 s on one shared H100.", "rev-vdW-DF2 relaxation of a slab, 6 runs (96 to 99 atoms): 34 to 183 s each on 16 vCPUs (AMD EPYC).", "rev-vdW-DF2 single point on a slab, with a search for lower electronic states, 3 runs (96 to 99 atoms): 20 to 228 s each on 16 vCPUs (AMD EPYC).", "r²SCAN+rVV10 single point on a slab, with a search for lower electronic states, 2 runs (96 to 99 atoms): 98 to 145 s each on 16 vCPUs (AMD EPYC).", "optB88-vdW single point on a slab, with a search for lower electronic states, 2 runs (96 to 99 atoms): 32 to 34 s each on 16 vCPUs (AMD EPYC).", "RPBE single point on a slab, with a search for lower electronic states, 2 runs (96 to 99 atoms): 19 to 21 s each on 16 vCPUs (AMD EPYC).", "rev-vdW-DF2 force constants of an adsorbate by finite differences in the DFT code (99 atoms): 262 s on 16 vCPUs (AMD EPYC)."]}